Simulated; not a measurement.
{"formula": "Ba2(TeO2)(TeO3)", "space_group": "Pm", "property": "electronic permittivity and Born charges", "method": {"name": "HSE06 perturbation theory, with the ions held, on the structure from r²SCAN", "program": "dft", "known_error": "In our tests of HSE06 on 19 crystals without moments, the electronic permittivity was typically 2% from the measured one, and at worst 35% too low."}, "notes": ["The indices and the reflectance, at normal incidence, hold well below the gap and above the vibrations, and the polarisability is by Clausius and Mossotti's relation. A single permittivity is a mean over directions, and the single index and the reflectance follow from the mean electronic permittivity. The principal indices are listed lowest first, and the birefringence is their spread.", "Tensors have x along a and y in the plane of a and b, and a Born tensor is that of the atom at its site's listed position, with a row for each direction of the field. An element's sites are numbered in the structure's order.", "The structure's stability wasn't tested in HSE06.", "The values leave out spin–orbit coupling."], "caution": "Some of these results are doubtful; see the notes after them.", "structure": {"cell": {"a": 4.557, "b": 5.973, "c": 7.169, "beta": 107.08}, "sites": [["Ba", "1a", 0, 0, 0], ["Ba", "1b", 0.3273, 0.5, 0.6427], ["Te", "1a", 0.7165, 0, 0.4633], ["Te", "1b", 0.604, 0.5, 0.1764], ["O", "1a", 0.2917, 0, 0.4289], ["O", "2c", 0.4915, 0.2592, 0.9894], ["O", "2c", 0.8311, 0.2358, 0.642]], "relaxed_in": "r²SCAN", "starting_structure": "a calculated one from the Alexandria database"}, "values": {"electronic_permittivity": 3.72, "refractive_index": 1.93, "principal_refractive_indices": [1.866, 1.951, 1.965], "birefringence": 0.099, "reflectance_below_the_gap": 0.1, "electronic_polarisability_Å3_per_formula_unit": 21.2, "electronic_permittivity_tensor": [[3.85, 0, 0.07], [0, 3.81, 0], [0.07, 0, 3.5]], "born_charges_e": [{"site": "Ba1", "mean": 2.87, "tensor": [[3.06, 0, 0.14], [0, 2.78, 0], [0.04, 0, 2.76]]}, {"site": "Ba2", "mean": 2.75, "tensor": [[2.73, 0, -0.07], [0, 2.66, 0], [0, 0, 2.85]]}, {"site": "Te1", "mean": 3.01, "tensor": [[3.73, 0, 0.49], [0, 2.96, 0], [0.51, 0, 2.34]]}, {"site": "Te2", "mean": 0.84, "tensor": [[-0.56, 0, 0.23], [0, 1.83, 0], [0.17, 0, 1.24]]}, {"site": "O1", "mean": -2.06, "tensor": [[-3.6, 0, 0.01], [0, -1.27, 0], [-0.52, 0, -1.31]]}, {"site": "O2", "mean": -1.8, "tensor": [[-1.17, -0.08, -0.13], [-0.11, -2.24, -0.72], [-0.1, -0.22, -1.98]]}, {"site": "O3", "mean": -1.9, "tensor": [[-1.5, -0.27, -0.27], [-0.03, -2.24, -0.75], [-0.01, -0.24, -1.96]]}]}, "ground_state": {"method": "r²SCAN", "program": "dft", "energy_above_hull_meV_per_atom": 83, "magnetic_order": "none"}, "notes_on_the_results": {"notes": ["Where the gap without exact exchange is narrow or closed, as it is here, HSE06's electronic permittivity can be far off.", "The remaining notes are on the crystal's structure and ground state.", "The crystal's relaxation began in space group P1 with 9 atoms in the primitive cell, and ended within 0.03 Å of the higher symmetry of space group Pm.", "At its size, the gap in r²SCAN is typically 20 to 40% too narrow, by our tests, and can be under half the real one."]}, "run_times": {"this_property": ["HSE06 single point (9 atoms, 48 k-points): 51 s on 16 vCPUs (Intel Xeon).", "HSE06 DFPT permittivity and Born charges with their ground state (9 atoms, 48 k-points, further k-points of its own for the field's response): 5.6 min on 16 vCPUs (Intel Xeon).", "Together these used 1.7 vCPU-hours."]}}